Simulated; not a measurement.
{"formula": "CoCr2Se4", "space_group": "Fd-3m", "property": "refractive index and optical absorption", "method": {"name": "r²SCAN by independent particles, moved to HSE06's gap, without excitons, local fields, phonons or spin–orbit coupling", "program": "dft", "known_error": "We have no test on magnets, and in our tests on 54 other crystals with direct gaps over 1.2 eV, it missed the refractive index measured below the gap by 3% on average."}, "notes": ["HSE06 can open a false gap in a magnetic chalcogenide, pnictide or intermetallic compound of V, Cr, Fe, Co or Ni that is really a metal, or make a real gap far too wide: in one of our tests three times the measured one.", "The onsets share the error of HSE06's gap. In our tests on 44 magnetic insulators of 3d metals, HSE06 missed the measured gap, mostly an edge of absorption, by 0.7 eV on average, and was usually too wide.", "Coordinates of k are in the reciprocal axes of the conventional cell.", "The remaining notes are on the crystal's structure and ground state.", "r²SCAN's large moments can open a gap in a chalcogenide or pnictide of Fe, Co or Ni that is really a metal, as FeSe is, though a real gap may also be over twice as wide.", "r²SCAN can choose the wrong magnetic order, or give one to a crystal that really has none."], "caution": "Some of these results are doubtful; see the notes after them.", "structure": {"origin_choice": 2, "cell": {"a": 10.451}, "sites": [["Co", "8a", 0.125, 0.125, 0.125], ["Cr", "16d", 0.5, 0.5, 0.5], ["Se", "32e", 0.2581, 0.2581, 0.2581]], "relaxed_in": "r²SCAN", "starting_structure": "a calculated one from the Alexandria database"}, "values": {"refractive_index_at_long_wavelengths": 3.19, "electronic_permittivity": 10.2, "refractive_index_at_589_nm": 3.04, "abbe_number": null, "onset_of_direct_absorption_at_1_per_μm_eV": 1.8, "onset_above_band_gap_eV": 0.72, "onset_of_direct_absorption_at_10_per_μm_eV": 1.84, "direct_absorption_at_589_nm_per_μm": 39, "efficiency_of_an_ideal_solar_cell_0.5_μm_thick_by_direct_absorption_percent": 14.5}, "ground_state": {"method": "r²SCAN", "program": "dft", "energy_above_hull_meV_per_atom": 0, "magnetic_order": "ferrimagnetic"}, "notes_on_the_results": {"notes": ["Every transition is moved up by 1.00 eV, which makes the least direct gap 1.63 eV, as in HSE06. The band gap in HSE06 is 1.08 eV, and without a phonon or the flip of a spin nothing is absorbed between the two.", "The transition across r²SCAN's least direct gap, at a point near k = (0.56, 0.56, 0), is forbidden or nearly so: its Kane energy 2|p|²/m is under 0.01 eV. The first transition at that point whose mean Kane energy is 1 eV or more lies 0.33 eV higher.", "Up to 9 eV, the mean ε₂, smoothed by 0.1 eV, has peaks of 14 at 2.0 eV, 13 at 4.3 eV and 9.6 at 6.0 eV.", "Light of 589 nm lies above the direct gap, so the index there is the real part of a complex one, which we haven't tested and which can change fast with the wavelength. The index doesn't rise from 656 nm to 486, where it is 5.22 and 3.27, so it has no Abbe number.", "Sunlight (AM1.5G) offers 44.6 mA/cm² above the band gap of 1.08 eV, of which a film 500 nm thick on a mirror, with no reflection at its front, absorbs 20.5 by direct transitions. With only the radiative loss of a perfect absorber with that gap, a film's efficiency would be 14.5%. That is as uncertain as the absorption near the edge.", "The shift exceeds the gap that it corrects, so the strength of the absorption near the edge is uncertain. Where that absorption is strong, the index is uncertain too, even at long wavelengths. In a magnet one shift for all transitions is crude, and those within an ion's own shell, which colour many such crystals, are missing."]}, "run_times": {"this_property": ["HSE06 single point with band energies (14 atoms, 3×3×3 k-mesh, bands at 4 k-points, spin-polarised): 33 s on 16 vCPUs (AMD EPYC).", "r²SCAN single point with independent-particle optics (14 atoms, 5×5×5 k-mesh, 197 bands, k·p interpolation between the k-points, spin-polarised): 99 s on 4 vCPUs (AMD EPYC).", "r²SCAN single point with independent-particle optics (14 atoms, 5×5×5 k-mesh, 1 k-point for the optics, 51 empty bands, spin-polarised): 52 s on 4 vCPUs (AMD EPYC).", "Together these used 19 vCPU-minutes."]}}